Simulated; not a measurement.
{"formula": "Hf2CuAl3", "space_group": "P6_3/mmc", "property": "relaxed structure and formation energy", "method": {"name": "r²SCAN", "program": "dft", "known_error": "On alloys and other crystals with few anions or none in our tests, it missed measured formation enthalpies by 0.05 eV per atom and volumes by 1.5% on average. Its competing phases and elements may have used any of our builds. Put on one zero, their energies agreed within 0.13 meV per atom in nine of ten, but about one magnetic run in fifty ended in another state."}, "notes": ["A learned potential took the relaxation's first steps, and DFT finished it. No distortion of lower symmetry was looked for, except any that an order of spins or orbitals brings, so the crystal may be unstable against one.", "The values with spin–orbit coupling rest on a further run, with no atom moved and the spins started along c. All the others leave it out.", "The hull is built from a list of measured and predicted phases of these elements, in the same method. Most of those were relaxed by a learned potential and then loosely by DFT, which in a few left the potential's cell as it was.", "In our tests the cohesive energies of 22 transition metals missed by 0.4 eV per atom on average, and a compound carries its elements' errors in proportion.", "The states at the Fermi level are averaged over about 0.1 eV.", "The formation energy is relative to hcp Hf, fcc Cu and fcc Al."], "caution": "Some of these results are doubtful; see the notes after them.", "values": {"formation_energy_eV_per_atom": -0.497, "energy_above_hull_meV_per_atom": 5, "cohesive_energy_eV_per_atom": 5.06, "band_gap_eV": 0.0, "states_at_fermi_level_per_eV_per_atom": 0.53, "unenhanced_sommerfeld_coefficient_mJ_per_K2_per_mol_of_atoms": 1.25, "density_g_per_cm3": 8.46, "volume_Å3_per_atom": 16.41, "magnetic_order": "ferromagnetic", "kind_of_order_is_decided_in_this_method": true, "net_moment_μB_per_formula_unit": 1.2, "formation_energy_with_spin_orbit_eV_per_atom": -0.497, "band_gap_with_spin_orbit_eV": 0.0, "states_at_fermi_level_with_spin_orbit_per_eV_per_atom": 0.52, "dimensions_of_bonding": 3, "is_polar": false, "nearest_neighbours_Å": {"Cu–Al": 2.56, "Hf–Hf": 3.0}, "neighbours": {"Hf": "4 Hf (1 at 3.00 and 3 at 3.23 Å), 9 Al (3 at 3.01 and 6 at 3.03 Å) and 3 Cu at 3.09 Å", "Cu": "6 Al at 2.56 Å and 6 Hf at 3.09 Å [icosahedron]", "Al": "2 Cu at 2.56 Å, 4 Al (2 at 2.60 and 2 at 2.66 Å) and 6 Hf (2 at 3.01 and 4 at 3.03 Å) [icosahedron]"}, "lowest_mixture_of_other_formulas": [{"formula": "HfAl2", "space_group": "P6_3/mmc", "share_of_atoms": 0.5, "formation_energy_eV_per_atom": -0.512, "structure_is_from": "the Materials Project"}, {"formula": "HfCuAl", "space_group": "P-62m", "share_of_atoms": 0.5, "formation_energy_eV_per_atom": -0.441, "structure_is_from": "Alexandria"}], "energy_above_that_mixture_meV_per_atom": -20}, "structure": {"cell": {"a": 5.264, "c": 8.206}, "sites": [["Hf", "4f", "1/3", "2/3", 0.0673], ["Cu", "2a", 0, 0, 0], ["Al", "6h", 0.8312, 0.6624, 0.25]], "relaxed_in": "r²SCAN", "before_relaxation": {"source": "a calculated one from the Alexandria database", "space_group": "P6_3/mmc", "cell": {"a": 5.294, "c": 8.233}, "sites": [["Hf", "4f", "1/3", "2/3", 0.0698], ["Cu", "2a", 0, 0, 0], ["Al", "6h", 0.831, 0.662, 0.25]]}}, "notes_on_the_results": {"notes": ["The crystal lies 5 meV per atom above another structure of this formula, one from the Materials Project in space group R-3m. That structure has a formation energy of −0.502 eV per atom and 16.4 Å³ per atom, and is listed with 6 atoms in its primitive cell. On its own mesh of k-points, that structure's gap is zero in r²SCAN.", "DFT often gives a metal weak moments that the real one lacks, so this one's may not be real."]}, "run_times": {"relaxation_and_ground_state": ["The learned potential PET-MAD, first guess at the structure, which DFT may not use (12 atoms): 9 s on 4 vCPUs (Intel Xeon).", "r²SCAN single point, 4 runs (12 atoms): from 6 s (320 k-points, light settings) to 21 s (320 k-points, spin-polarised, light settings) on 4 vCPUs (AMD EPYC), summing to 52 s.", "r²SCAN single point, 8 runs (spin-polarised): from 21 s (12 atoms, 864 k-points) to 2.0 min (24 atoms, 432 k-points) on 16 vCPUs, summing to 8.2 min.", "r²SCAN relaxation, 3 runs (spin-polarised): from 17 s (12 atoms, 245 k-points, 5 steps) to 3.6 min (48 atoms, 216 k-points, 4 steps) on 16 vCPUs (AMD EPYC), summing to 4.8 min.", "r²SCAN single point, 2 runs (spin-polarised, light settings): 28 s (12 atoms, 320 k-points) and 49 s (24 atoms, 160 k-points) on 16 vCPUs (AMD EPYC).", "r²SCAN single point (12 atoms, 320 k-points, spin-polarised, light settings): 56 s on 4 vCPUs (AMD EPYC).", "r²SCAN single point with band energies (12 atoms, 864 k-points, bands at 125 k-points, spin-polarised): 34 s on 16 vCPUs (AMD EPYC).", "r²SCAN single point with density of states (12 atoms, 144 k-points, 1,152-point k-mesh for the density of states, spin-polarised): 18 s on 16 vCPUs (AMD EPYC).", "r²SCAN+SOC single point with density of states (12 atoms, 144 k-points, 1,152-point k-mesh for the density of states): 39 s on 16 vCPUs (AMD EPYC).", "Together these used 4.4 vCPU-hours."]}}